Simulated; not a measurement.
{"formula": "Hf2ZrNiPd3As4", "space_group": "Pm", "property": "band gap", "method": {"name": "HSE06, without phonons or spin–orbit coupling, but for the values that name the coupling", "program": "dft", "known_error": "In our tests HSE06 closed several narrow gaps, of up to 0.3 eV, and an optical one of 0.75 eV. A zero can also be false where the real crystal has a lower symmetry."}, "values": {"band_gap_eV": 0.0, "band_gap_with_spin_orbit_eV": 0.0}, "structure": {"cell": {"a": 6.584, "b": 3.877, "c": 7.587, "beta": 90.27}, "sites": [["Hf", "1a", 0, 0, 0], ["Hf", "1b", 0.0766, 0.5, 0.6212], ["Zr", "1a", 0.5051, 0, 0.1304], ["Ni", "1b", 0.1685, 0.5, 0.2538], ["Pd", "1a", 0.3863, 0, 0.744], ["Pd", "1a", 0.915, 0, 0.3718], ["Pd", "1b", 0.6891, 0.5, 0.8682], ["As", "1a", 0.3024, 0, 0.4245], ["As", "1a", 0.7903, 0, 0.6818], ["As", "1b", 0.2827, 0.5, 0.9506], ["As", "1b", 0.7873, 0.5, 0.1934]], "relaxed_in": "r²SCAN", "starting_structure": "a calculated one from the Open Quantum Materials Database"}, "ground_state": {"method": "r²SCAN", "program": "dft", "energy_above_hull_meV_per_atom": 16, "band_gap_eV": 0.0, "band_gap_with_spin_orbit_eV": 0.0, "magnetic_order": "none"}, "notes_on_the_results": {"notes": ["The valence and conduction bands overlap, by at least 0.54 eV.", "When HSE06 is made self-consistent with spin–orbit coupling, any gap is still under 0.05 eV."]}, "run_times": {"this_property": ["HSE06 single point with band energies (11 atoms, 72 k-points, bands at 13 k-points): 6.4 min on 16 vCPUs (AMD EPYC).", "HSE06+SOC single point with band energies (11 atoms, 72 k-points, bands at 3 k-points): 24 min on 32 vCPUs (AMD EPYC).", "Together these used 14 vCPU-hours."]}}